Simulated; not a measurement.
{"formula": "V7Ni", "space_group": "I4/mmm", "property": "relaxed structure and formation energy", "method": {"name": "r²SCAN", "program": "dft", "known_error": "On magnetic metals in our tests, it missed measured formation enthalpies by 0.08 eV per atom and volumes by 2% on average. Its competing phases and elements may have used one too. Put on one zero, their energies agreed within 0.13 meV per atom in nine of ten, but about one magnetic run in fifty ended in another state."}, "notes": ["A learned potential took the relaxation's first steps, and DFT finished it. No distortion of lower symmetry was looked for, except any that an order of spins or orbitals brings, so the crystal may be unstable against one.", "The hull is built from a list of measured and predicted phases of these elements, in the same method. Most of those were relaxed by a learned potential and then loosely by DFT, which in a few left the potential's cell as it was.", "In our tests the cohesive energies of 22 transition metals missed by 0.4 eV per atom on average, and a compound carries its elements' errors in proportion.", "The states at the Fermi level are averaged over about 0.1 eV.", "A label such as V1 counts that element's sites, in the structure's order.", "The formation energy is relative to bcc V and ferromagnetic fcc Ni.", "Our list of phases has no other structure of this formula, so none was compared."], "caution": "Some of these results are doubtful; see the notes after them.", "structure": {"cell": {"a": 4.164, "c": 11.834}, "sites": [["V", "2a", 0, 0, 0], ["V", "4e", 0, 0, 0.2457], ["V", "8g", 0, 0.5, 0.1255], ["Ni", "2b", 0, 0, 0.5]], "relaxed_in": "r²SCAN", "before_relaxation": {"source": "a calculated one from the Alexandria database", "space_group": "I4/mmm", "cell": {"a": 4.196, "c": 11.869}, "sites": [["V", "2a", 0, 0, 0], ["V", "4e", 0, 0, 0.2459], ["V", "8g", 0, 0.5, 0.1256], ["Ni", "2b", 0, 0, 0.5]]}}, "values": {"formation_energy_eV_per_atom": -0.063, "energy_above_hull_meV_per_atom": 22, "cohesive_energy_eV_per_atom": 4.73, "band_gap_eV": 0.0, "states_at_fermi_level_per_eV_per_atom": 0.85, "unenhanced_sommerfeld_coefficient_mJ_per_K2_per_mol_of_atoms": 2.01, "density_g_per_cm3": 6.72, "volume_Å3_per_atom": 12.82, "magnetic_order": "antiferromagnetic", "kind_of_order_is_decided_in_this_method": false, "net_moment_μB_per_formula_unit": 0.0, "dimensions_of_bonding": 3, "is_polar": false, "nearest_neighbours_Å": {"V–V": 2.52, "V–Ni": 2.56}, "neighbours": {"V1": "10 V (8 at 2.56 and 2 at 2.91 Å) and 4 Ni at 2.94 Å", "V2": "13 V (8 at 2.52 to 2.58 and 5 at 2.91 to 2.95 Å) and 1 Ni at 3.01 Å", "V3": "12 V (6 at 2.52 to 2.58 and 6 at 2.94 to 2.97 Å) and 2 Ni at 2.56 Å", "Ni": "14 V (8 at 2.56, 4 at 2.94 and 2 at 3.01 Å)"}, "lowest_mixture_of_other_formulas": [{"formula": "V3Ni", "space_group": "Pm-3n", "share_of_atoms": 0.5, "formation_energy_eV_per_atom": -0.17, "structure_is_from": "the Materials Project"}, {"formula": "V", "share_of_atoms": 0.5}], "energy_above_that_mixture_meV_per_atom": 22}, "notes_on_the_results": {"notes": ["The relaxed crystal is itself among the listed phases, one from Alexandria.", "The magnetic order is undecided, since the lowest states are too close to rank with confidence. Only some starts reach its moments, and DFT often gives such a metal moments that the real one lacks, so this one's may not be real."]}, "run_times": {"relaxation_and_ground_state": ["The learned potential PET-OMat, first guess at the structure, which DFT may not use (8 atoms): 10 s on 4 vCPUs (AMD EPYC).", "r²SCAN single point, 13 runs (8 atoms): from 7 s (512 k-points, light settings) to 50 s (512 k-points, spin-polarised, light settings) on 4 vCPUs (AMD EPYC), summing to 4.3 min.", "r²SCAN single point, 4 runs (16 atoms, spin-polarised): from 15 s (256 k-points, light settings) to 87 s (576 k-points) on 16 vCPUs (AMD EPYC), summing to 2.4 min.", "r²SCAN relaxation, 4 runs: from 9 s (8 atoms, 1,152 k-points, 4 steps) to 1.8 min (16 atoms, 576 k-points, spin-polarised, 4 steps) on 16 vCPUs (AMD EPYC), summing to 2.4 min.", "r²SCAN single point with band energies (16 atoms, 576 k-points, bands at 347 k-points, spin-polarised): 1.8 min on 16 vCPUs (AMD EPYC).", "Together these used 2.1 vCPU-hours."]}}